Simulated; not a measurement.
{"formula": "YPdAg2", "space_group": "Cmcm", "property": "orbital make-up of the electronic states", "method": {"name": "r²SCAN, with Löwdin's projections of the states", "program": "our DFT code", "known_error": "In our tests on 61 crystals, our DFT code and VASP agreed within 0.05 eV on a centre and 1 point on a share nine times in ten, but another choice of orbitals often changes a share by 10 to 60% of itself, and typically moves a centre by 0.1 eV, or by 0.3 for an early metal's d and 0.7 for a metal's p."}, "notes": ["Our DFT code projects the states on free atoms' orbitals, made orthogonal by Löwdin's method, and our own script averages over energy, so counts and shares are approximate.", "A shell's centre is the mean energy of the middle 80% of its filled states, over all its element's atoms, and its marks are the means around their 10% and 90% points. Its count includes its share of the bonds, so a formally empty shell has one too.", "Energies are from the Fermi level, and states are counted down to −12 eV, or −17 for Y 4d. A shell may have gaps between its marks, so its centre is a mean and needn't be a level. Weight in a distant band can pull a mark far out, and the centre too.", "Densities of states are of both spins, and are converged to about 5%, except beside narrow peaks and in dips. Those at the Fermi level are averaged over about 0.1 eV, so beside a steep edge they take in its tail.", "The d shell of Y is wide enough to take in part of the neighbours' states, so its weight in the filled states and at the Fermi level can be too high."], "caution": "Some of these results are doubtful; see the notes after them.", "values": {"filled_shells": {"Y 4d": {"electrons_per_atom": 2.0, "centre_eV": -2.49, "lower_mark_eV": -5.5, "upper_mark_eV": -0.3}, "Pd 4d": {"electrons_per_atom": 9.4, "centre_eV": -3.02, "lower_mark_eV": -5.2, "upper_mark_eV": -1.9}, "Ag 4d": {"electrons_per_atom": 9.8, "centre_eV": -4.97, "lower_mark_eV": -5.7, "upper_mark_eV": -3.3}}, "states_at_the_fermi_level_per_eV_per_atom": 0.38, "mean_states_per_eV_per_atom_in_ranges_from_the_fermi_level": {"−1.5 to 0 eV": 0.42, "−0.3 to 0 eV": 0.43, "0 to 0.3 eV": 0.44, "0 to 1.5 eV": 0.54}, "shares_at_the_fermi_level_percent": {"Y 4d": 44, "Pd 4d": 9, "Ag 4d": 5, "the rest": 42}, "states_at_the_fermi_level_per_eV_per_atom_of_its_element": {"Y 4d": 0.67, "Pd 4d": 0.14, "Ag 4d": 0.038}}, "structure": {"cell": {"a": 4.235, "b": 9.739, "c": 7.76}, "sites": [["Y", "4c", 0, 0.0688, 0.25], ["Pd", "4c", 0, 0.7755, 0.25], ["Ag", "8f", 0, 0.3649, 0.0552]], "relaxed_in": "r²SCAN", "starting_structure": "a calculated one from the Alexandria database"}, "ground_state": {"method": "r²SCAN", "program": "our DFT code", "energy_above_hull_meV_per_atom": 60, "magnetic_order": "none"}, "notes_on_the_results": {"notes": ["Within 1.5 eV of the Fermi level the density of states, per eV and atom and averaged over about 0.1 eV, is highest (0.69) at the upper end of that range. Within 1.5 eV of the Fermi level it is lowest (0.34) at −0.70 eV.", "The rest of the states lies in shells that aren't named, such as most elements' outer s, or in no orbital, as between the atoms. At the Fermi level it is so large that the named shells are a poor description. Most metals' empty p shells aren't projected on, so their neighbours' counts and shares take in part of that weight.", "The remaining notes are on the crystal's structure and ground state.", "Another structure of this formula, one from Alexandria in space group I4/mmm, lies 46 meV per atom below the crystal."]}, "run_times": {"this_property": ["Our DFT code, r²SCAN single point with density of states (8 atoms, 405 k-points, 2,601-point k-mesh for the density of states): 28 s on 16 vCPUs (Intel Xeon)."]}}